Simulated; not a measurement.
{"title": "Dissociative adsorption, on bare cubic TaN(100), distorted: N₂H₄ dissociates at a bond to H", "sort": "dissociative adsorption", "process": "Steps of this sort occur in chemical vapour and atomic layer deposition. These molecules and this surface are one of many combinations that were calculated for comparison, and need not be a working process.", "equation": "N₂H₄ → NHNH₂* + H*", "notation": "A star marks what is bound to the surface.", "surface": "bare cubic TaN(100), distorted", "molecules": ["N₂H₄, hydrazine"], "series": [{"series": "on several surfaces: N₂H₄ dissociates at a bond to H", "what_changes": "the surface", "here": "bare cubic TaN(100), distorted"}, {"series": "on bare cubic TaN(100), distorted: HY dissociates at a bond to H", "what_changes": "the molecule HY", "here": "N₂H₄"}], "method": {"slab": "The slab was cut from the bulk crystal, with 3 atomic layers. The lowest is held at the bulk's places. The best arrangements from annealing with the learned potential PET-MAD-S were at most 0.01 eV lower in DFT. The cell has r²SCAN+rVV10's own lattice constants. Real cubic TaN has vacancies. This perfect, thin slab distorts, which lifts one top N in four and lowers the energy by about 0.17 eV for each top Ta. That pattern is this cell's, not a measured one, and an adsorbate can change it. For this record DFT relaxed all but the 32 held atoms of the slab's 96 (Ta₄₈N₄₈), in a periodic cell of 12.41 by 12.41 Å at 90° (1.54 nm²) that is 20 Å high.", "dft": "Plane-wave PAW DFT in our DFT code, with a cutoff of 510 eV (around which the plane waves fade out), a 3×3 mesh of k-points centred on Γ, Gaussian smearing of 0.2 eV and a dipole correction. Each gas is one molecule in a box, at the same cutoff. Structures were converged on r²SCAN+rVV10's own forces, to 0.03 eV/Å unless a doubt says otherwise, by our optimiser, in which a learned potential only chooses the next point. Each energy is then a single point with a search for lower electronic states, magnetic ones included. The values in rev-vdW-DF2 and RPBE are such single points on r²SCAN+rVV10's structures, and not those methods' own minima or saddles. RPBE has no dispersion term, so can put a state that dispersion binds, as it does a large adsorbed molecule, far too high.", "search": "Paths were searched with the potential PET-MAD (PET-MAD-S 1.6, learned from r²SCAN without spin), with D3(BJ) added. From 8 choices of reacting atoms it relaxed 207 poses with the bonds half made, tried to climb from 32 of them to saddles, and drove the bonds from 20 other starts, and found 32 paths, repeats included. The choices were of these sorts: with the molecule's H brought to an N atom bonded to five Ta, and its N to a Ta atom bonded to five N; over one Ta atom; with the molecule's H brought to a Ta atom bonded to five N, and its N to a Ta atom bonded to five N. A second learned potential made 157 further searches for saddles and relaxed 200 poses of the adsorbed gas. 7 of the lowest paths were then tried in DFT. A path, or another reaction altogether, may exist.", "zero_point_terms": "They are harmonic, from the vibrations of 16 atoms at and around the reacting bonds, with all the others held. Each is for r²SCAN+rVV10's own states, and needn't suit a method whose value is between others.", "warnings": "The optimiser's points go through the program's interface for dynamics, which can warn of a trajectory's energy whenever the search jumps to an unrelated structure. A real change of electronic state at a given structure shows against its single point, and is then listed as a doubt."}, "known_errors": ["This sort of step missed our check against measurements. Against 10 barriers from the gas to the dissociation of H₂, CH₄ and NH₃ on elemental metals, derived from experiments, r²SCAN+rVV10 was off by 0.34 eV on average (55% of their mean size), and too low in 9. Of 24 differences over 0.3 eV between those cases, r²SCAN+rVV10 had the right sign in 24, and was off by 0.26 eV (35%) on average. Most of the references are for a rigid face, where ours relaxes. That of H₂ on Ru is on the way in from the gas, where ours is a later saddle. No precursor was checked.", "In 97 random steps of this kind, searched with one potential, a second search with twice the tries found a path more than 0.1 eV lower, or one with no barrier, in 16, where barriers averaged 0.9 eV. Three slower ones hadn't ended, and neither search can find a mechanism that wasn't among its routes.", "On our structures, mostly of non-metals, VASP's single points repeated 133 of r²SCAN+rVV10's barriers to 0.008 eV on average (1% of their mean size), and 159 reaction energies to 0.012 eV (1%). A finer k-mesh moved such values by under 0.01 eV on average (under 1%), and by 0.17 eV at most.", "This face's energies depend on the slab's thickness. Molecules and reactions weren't tested so. ", "Energies are electronic ones, extrapolated to no smearing, with no zero-point, thermal or entropy terms and no spin–orbit coupling. They hold for this slab and coverage, and the slab's size wasn't varied for this case."], "doubts": ["Some of these results are doubtful; see the notes after them."], "reacting_bonds": {"where_the_product's_search_began": "with the molecule's H brought to a Ta atom bonded to five N, and its N to a Ta atom bonded to five N", "bonds_to_break": ["H99–N97"], "pairs_that_the_search_drew_together": ["H99–Ta74", "N97–Ta78"]}, "outcome": "No path for this step was found, so the barrier is unknown. One search ended thus: “The search hadn't ended after 130 DFT calculations.” The product is the lowest that a separate search with the potential found, relaxed by DFT.", "values": [{"quantity": "barrier", "definition": "No path was found.", "eV": null}, {"quantity": "adsorption energy", "definition": "The energy of the adsorbed complex less that of the reactants apart. It's negative where the gas binds, before it reacts. Only places near the reacting sites were searched.", "eV": {"r²SCAN+rVV10": -1.89, "rev-vdW-DF2": -1.77, "RPBE": -0.78}, "agreement": "The slab's 2 methods with dispersion agree on the sign, and span 0.12 eV, or 6% of r²SCAN+rVV10's value. RPBE, without dispersion, has the same sign as r²SCAN+rVV10.", "zero_point_term_to_add_eV": {"r²SCAN+rVV10": 0.13}}, {"quantity": "reaction energy", "definition": "The energy of the surface after the step less that of the reactants apart. It's negative where the step releases energy.", "eV": {"r²SCAN+rVV10": -2.85, "rev-vdW-DF2": -2.53, "RPBE": -1.67}, "agreement": "The slab's 2 methods with dispersion agree on the sign, and span 0.32 eV, or 11% of r²SCAN+rVV10's value. RPBE, without dispersion, has the same sign as r²SCAN+rVV10.", "zero_point_term_to_add_eV": {"r²SCAN+rVV10": -0.04}}], "notes": ["rev-vdW-DF2's values are less sure, since the program warned of the adsorbed complex and the surface after the step (density in vacuum).", "In rev-vdW-DF2 the atoms' moments differ much from r²SCAN+rVV10's in the surface before the step, the adsorbed complex and the surface after the step.", "RPBE's values are less sure, since the program warned of the adsorbed complex and the surface after the step (density in vacuum).", "In RPBE the atoms' moments differ much from r²SCAN+rVV10's in the surface before the step, the adsorbed complex and the surface after the step."], "states": {"about": "All of these are r²SCAN+rVV10's, unless a key names another method. An atom's number is its place in the cell, and a bonded neighbour is any atom within about 1.3 times the sum of the covalent radii, which at a saddle can be a mere contact. Energies count from the surface before the step, with any arriving gas far away. Stiff vibrations are the harmonic ones above 1300 cm⁻¹, of the atoms around the reacting bonds alone. Atoms' moments are Hirshfeld's. Where a molecule has no bound empty level, its LUMO is a state of its box. A d band's centre is taken from 10 eV below the Fermi level to 5 eV above. The dipole is the whole cell's, and is positive where its positive end is on top.", "in_order": [{"state": "the surface before the step", "is": "a minimum", "bonded_neighbours_Å": {"Ta74": "N58 2.12, N90 2.15, N89 2.19, N86 2.20, N85 2.38", "Ta78": "N62 2.13, N90 2.15, N89 2.21, N94 2.26, N93 2.32"}, "bader_charges_e": {"Ta74": 1.82, "Ta78": 1.81}, "moments_muB": {"cell": 0.12, "Ta74": -0.01, "Ta78": 0.02}, "work_function_eV": 3.34, "d_band_centres_from_the_fermi_level_eV": {"Ta74": -0.03, "Ta78": -0.02}, "dipole_e_Å": 0.33}, {"state": "the arriving gas", "is": "a molecule of N₂H₄", "lengths_Å": {"H99–N97": 1.02}, "stiff_vibrations_per_cm": [1305, 1338, 1673, 1686, 3441, 3453, 3547, 3556], "bonded_neighbours_Å": {"N97": "H100 1.01, H99 1.02, N98 1.43", "H99": "N97 1.02"}, "bader_charges_e": {"N97": -0.69, "H99": 0.33}, "homo_lumo_gap_eV": {"r²SCAN+rVV10": 5.77}}, {"state": "the adsorbed complex", "is": "a minimum off the path, the lowest that was found with the gas whole, which may lie at another site", "energy_eV": -1.89, "lengths_Å": {"H99–N97": 1.02, "N97–Ta74": 2.36, "N98–Ta75": 2.36}, "stiff_vibrations_per_cm": [1402, 1593, 1601, 3351, 3375, 3461, 3469], "bonded_neighbours_Å": {"Ta74": "N86 2.20, N58 2.21, N90 2.21, N85 2.23, N89 2.34, N97 2.36", "Ta75": "N86 2.20, N59 2.20, N87 2.22, N90 2.23, N91 2.35, N98 2.36", "N97": "H99 1.02, H100 1.02, N98 1.47, Ta74 2.36", "N98": "H102 1.02, H101 1.02, N97 1.47, Ta75 2.36", "H99": "N97 1.02"}, "bader_charges_e": {"Ta74": 1.88, "Ta75": 1.87, "N97": -0.77, "N98": -0.77, "H99": 0.39, "sum over the atoms from the gas": 0.05}, "moments_muB": {"cell": -0.32, "Ta74": 0.01, "Ta75": -0.01, "N97": 0.0, "N98": 0.0, "H99": 0.0}, "work_function_eV": 2.6, "dipole_e_Å": 1.0, "other_bonds_since_the_reactants": "Ta74–N97 and Ta75–N98 formed, and Ta34–N93 and Ta36–N95 parted"}, {"state": "the surface after the step", "is": "a minimum", "energy_eV": -2.85, "lengths_Å": {"H99–N97": 3.38, "H99–Ta74": 1.79, "N97–Ta78": 2.07}, "stiff_vibrations_per_cm": [1394, 1600, 1737, 3381, 3450, 3494], "bonded_neighbours_Å": {"Ta74": "H99 1.79, N89 2.10, N90 2.21, N86 2.23, N85 2.29, N58 2.35", "Ta78": "N97 2.07, N90 2.19, N89 2.24, N93 2.27, N94 2.32, N62 2.33", "N97": "H100 1.01, N98 1.46, Ta78 2.07", "H99": "Ta74 1.79"}, "bader_charges_e": {"Ta74": 2.05, "Ta78": 2.05, "N97": -0.85, "H99": -0.49, "sum over the atoms from the gas": -1.01}, "moments_muB": {"cell": -0.76, "Ta74": 0.0, "Ta78": 0.0, "N97": 0.0, "H99": 0.0}, "work_function_eV": 3.17, "dipole_e_Å": 0.46, "other_bonds_since_the_reactants": "Ta77–N98 formed"}]}, "structures": {"about": "Positions in Å of the reacting groups and the atoms that hold them, with the vacuum along +z. The slab is periodic in its plane, so two bonded atoms may be printed a cell apart. The minima and saddles are r²SCAN+rVV10's.", "the surface before the step": "N58 10.85 7.59 8.15; N62 14.01 7.94 8.10; Ta74 10.99 7.87 10.24; Ta77 13.84 4.57 10.22; Ta78 13.84 7.84 10.22; N85 9.30 6.20 10.35; N86 9.32 9.31 10.35; N89 12.38 6.20 10.54; N90 12.44 9.31 10.92; N93 15.48 6.20 10.36; N94 15.55 9.31 10.36", "the surface after the step": "N58 10.88 7.56 8.03; N62 13.95 7.93 8.09; Ta74 10.89 7.79 10.38; Ta77 13.90 4.83 10.30; Ta78 13.89 7.67 10.41; N85 9.25 6.19 10.34; N86 9.29 9.35 10.39; N89 12.22 6.17 10.51; N90 12.47 9.33 10.56; N93 15.60 6.19 10.27; N94 15.53 9.31 10.37; N97 14.09 7.06 12.38; N98 13.95 5.61 12.49; H99 10.82 7.88 12.17; H100 13.63 7.50 13.17; H101 13.06 5.38 12.92; H102 14.69 5.25 13.09"}, "notes_on_the_results": {"doubts": ["By the adsorbed complex, Ta36–N95 parted too. The equation doesn't show that, and the energies include it.", "The program warned of the electronic state or energy of the adsorbed complex (changed order, density in vacuum, unconfirmed state).", "The program warned of the electronic state or energy of the surface after the step (changed order, density in vacuum, unconfirmed state)."]}, "run_times": ["search for the step's paths with the learned potential PET-MAD and D3(BJ) (102 atoms): 1,212 s on 16 vCPUs (AMD EPYC).", "first guesses at the step's saddles with the learned potential PET-MAD and D3(BJ) (102 atoms): 360 s on 16 vCPUs (AMD EPYC).", "searches for saddles and their ends with a learned potential, and not DFT, 3 runs (102 atoms): 20 to 59 s each on one shared H100.", "turning groups about their bonds, with no energies: 3 s on 4 vCPUs (AMD EPYC).", "relaxations with a learned potential, and not DFT, 2 runs (102 atoms): 26 to 43 s each on one shared H100.", "checks of the proposed structures with the learned potential PET-MAD and D3(BJ), 2 runs (102 atoms): 32 to 243 s each on 8 vCPUs (AMD EPYC, Intel Xeon).", "r²SCAN+rVV10 relaxation in our DFT code, with the learned potential PET-MAD choosing the steps (96 atoms): 657 s on 16 vCPUs (AMD EPYC).", "r²SCAN+rVV10 single point in our DFT code, with a search for lower electronic states (96 atoms): 8,060 s on 16 vCPUs (AMD EPYC).", "r²SCAN+rVV10 relaxation of a molecule in our DFT code, with the learned potential PET-MAD choosing the steps (6 atoms): 12 s on 8 vCPUs (AMD EPYC).", "r²SCAN+rVV10 single point of a molecule in our DFT code, with a search for lower electronic states (6 atoms): 12 s on 8 vCPUs (AMD EPYC).", "r²SCAN+rVV10 search for saddles and their ends in our DFT code, with the learned potential PET-MAD choosing the steps (102 atoms): 56,711 s on 32 vCPUs (Intel Xeon).", "r²SCAN+rVV10 relaxation in our DFT code, with the learned potential PET-MAD choosing the steps, 5 runs (102 atoms): 4,278 to 10,042 s each on 32 vCPUs (AMD EPYC, Intel Xeon).", "r²SCAN+rVV10 single point in our DFT code, with a search for lower electronic states, 5 runs (102 atoms): 3,024 to 5,597 s each on 32 vCPUs (AMD EPYC, AMD EPYC 9755, Intel Xeon).", "search for the lowest product with the learned potential PET-MAD and D3(BJ) (102 atoms): 368 s on 16 vCPUs (AMD EPYC).", "rev-vdW-DF2 single point of a molecule in our DFT code, with a search for lower electronic states (6 atoms): 9 s on 8 vCPUs (AMD EPYC).", "RPBE single point of a molecule in our DFT code, with a search for lower electronic states (6 atoms): 5 s on 8 vCPUs (AMD EPYC).", "rev-vdW-DF2 single point in our DFT code, with a search for lower electronic states, 3 runs (96 to 102 atoms): 299 to 501 s each on 32 vCPUs (AMD EPYC, Intel Xeon 6975P-C).", "RPBE single point in our DFT code, with a search for lower electronic states, 3 runs (96 to 102 atoms): 418 to 1,289 s each on 32 vCPUs (AMD EPYC, Intel Xeon).", "r²SCAN+rVV10 force constants by finite differences in our DFT code, 2 runs (102 atoms): 8,364 to 13,016 s each on 32 vCPUs (AMD EPYC, Intel Xeon).", "r²SCAN+rVV10 force constants by finite differences in our DFT code (6 atoms): 61 s on 8 vCPUs (AMD EPYC).", "r²SCAN+rVV10 force constants by finite differences in our DFT code (96 atoms): 7,630 s on 16 vCPUs (AMD EPYC 9755)."]}